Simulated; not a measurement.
{"formula": "LiBiF6", "space_group": "R-3", "property": "spin–orbit splittings at the band edges", "method": {"name": "r²SCAN with spin–orbit coupling", "program": "dft", "known_error": "In our tests on 11 semiconductors with no atom heavier than tellurium, r²SCAN's split-off energies were typically 5% under the measured ones (in Carrier and Wei, arXiv:cond-mat/0403409), while its gaps are usually too narrow, and its spin splittings have had only one test against measurement (Sakano et al., arXiv:1205.3005)."}, "notes": ["The bands, and so the gap, were made self-consistent with spin–orbit coupling, with no atom moved.", "The crystal has an inversion, which with time reversal keeps every level twofold, so no band's spins are split.", "Coordinates of k are in the reciprocal axes of the conventional cell.", "The remaining notes are on the crystal's structure and ground state.", "The gap of a halide in r²SCAN is typically 25 to 35% too narrow, by our tests."], "structure": {"cell": {"a": 5.113, "c": 14.006}, "sites": [["Li", "3a", 0, 0, 0], ["Bi", "3b", 0, 0, 0.5], ["F", "18f", 0.0001, 0.3627, 0.7505]], "relaxed_in": "r²SCAN", "starting_structure": "a calculated one from the Materials Project"}, "values": {"r²SCAN_gap_without_the_coupling_eV": 3.73, "r²SCAN_gap_with_the_coupling_eV": 3.77, "valence_top_at": "near k = (0.25, −0.1, 0.33)", "conduction_bottom_at": "Γ", "valence_spin_splitting_meV": 0, "valence_spin_splitting_coefficient_α_eV_Å": 0, "conduction_spin_splitting_meV": 0, "conduction_spin_splitting_coefficient_α_eV_Å": 0}, "ground_state": {"method": "r²SCAN", "program": "dft", "energy_above_hull_meV_per_atom": 0, "magnetic_order": "none"}, "notes_on_the_results": {"notes": ["Without the coupling, neither edge is a threefold level that lies clear of the other bands, so no split-off energy is given."]}, "run_times": {"this_property": ["r²SCAN+SOC single point with band energies (8 atoms, 98 k-points, with a search for the band edges over many further k-points): 5 s on 16 vCPUs (AMD EPYC)."]}}